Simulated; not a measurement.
{"material": "amorphous Al₇₀Mg₃₀ oxynitride with 9% N", "family": "amorphous high-κ oxides", "design": {"base": "Al", "second": "Mg", "second_percent": 30, "third": null, "third_percent": 0, "fourth": null, "fourth_percent": 0, "nitrogen": 9}, "nominal_atomic_percent": {"Al": 30.54, "Mg": 13.09, "N": 5.07, "O": 51.29}, "method": "The learned potential PET-MAD-S 1.6 cooled 6 melts of about 99 atoms (starting temperature 3100 to 3600 K) at 69 to 80 K/ps, with its pressure corrected to DFT's, to 45% of their starting temperature, and then to 300 K in a few ps. r²SCAN+rVV10 then relaxed each glass's atoms and volume at 0 K. Springs kept the hot anions from pairing. So fast a quench leaves more disorder than a real glass has, and the composition may really crystallise or unmix. VASP then calculated the cells in r²SCAN+rVV10 at one k-point, without spin. A cell counts as relaxed if no force is over 0.15 eV/Å. A learned potential proposes how the ions follow a strain or a field, and directions in which it slides are pinned. That can leave one cell's modulus a fifth too high. The moduli are Voigt's averages, an upper bound. Neighbours are counted within 1.32 times the cation's usual distance to its three nearest anions, and their means are over the cations. The mean bond length averages each kind of bond's median. The formation energy is from the elements' crystals and molecules, whose runs had their own cutoff and k-meshes, with no correction. The electrons' responses are plain r²SCAN's. The spectrum is of independent electrons on a finer mesh, with the empty bands raised by HSE06's shift. Tauc's line is fitted where α is 30,000 to 200,000 per cm, and no gap is given where it ends well below the cells' lowest transitions. The index is at 633 nm, from ε∞ in a finite field, with that spectrum's dispersion.", "check_against_measurements": {"summary": "Against measurements on dense films and bulk glasses of oxides and oxynitrides, this method's mean error, and its root-mean-square error in a change, were: density 1% low and 5% (45 cases); Young's modulus 18% low and 21% (29 cases); index 1% high and 3% (34 cases); dielectric constant κ 3% low and 37% (76 cases); Tauc gap 13% low and 23% (31 cases, and 1 with no value). Over amorphous materials of all sorts, they were 1% high and 2% for 50 bond lengths, and 1% high and 13% for 53 coordination numbers. No formation energy or thermal conductivity was compared.", "properties": {"density": {"bar": "met", "least_change_taken_as_resolved": "12%"}, "Young's modulus": {"bar": "missed, with an error in a change of 21% (23% among films), against a bar of 11% and 64% for predicting no change", "least_change_taken_as_resolved": "26%"}, "refractive index": {"bar": "missed, with an error in a change of 4.1% among films, against a bar of 3.5% and 19% for predicting no change", "least_change_taken_as_resolved": "7%"}, "dielectric constant κ": {"bar": "missed, with an error in a change of 37% (45% among films), against a bar of 15% and 90% for predicting no change", "least_change_taken_as_resolved": "57%"}, "Tauc gap": {"bar": "missed, with an error in a change of 23%, against a bar of 9% and 39% for predicting no change", "least_change_taken_as_resolved": "26%"}, "mean bond length": {"bar": "missed, with an error in a change of 2.7% among films, against a bar of 2% and 22% for predicting no change", "least_change_taken_as_resolved": "4%"}, "mean coordination number": {"bar": "missed, with an error in a change of 13% (15% among films), against a bar of 10% and 69% for predicting no change", "least_change_taken_as_resolved": "17%"}}}, "density_g_per_cm3": {"mean": 3.006, "standard_error": 0.033, "cells": 6}, "youngs_modulus_gpa": {"mean": 142.86, "standard_error": 3.399, "cells": 6}, "refractive_index": {"mean": 1.707, "standard_error": 0.003, "cells": 4}, "static_dielectric_constant": {"mean": 8.841, "standard_error": 0.244, "cells": 4}, "tauc_gap_ev": {"mean": 4.652, "standard_error": 0.024, "cells": 4}, "mean_coordination": {"mean": 4.419, "standard_error": 0.032, "cells": 6}, "mean_bond_length_angstrom": {"mean": 1.874, "standard_error": 0.003, "cells": 6}, "formation_energy_ev_per_atom": {"mean": -2.958, "standard_error": 0.008, "cells": 6}, "reuss_lower_bound_on_youngs_modulus_gpa": 132.484, "neighbours": {"Al": {"N": {"number": 0.505, "median_distance_angstrom": 1.858}, "O": {"number": 3.753, "median_distance_angstrom": 1.787}}, "Mg": {"N": {"number": 0.372, "median_distance_angstrom": 2.09}, "O": {"number": 4.423, "median_distance_angstrom": 2.032}}, "N": {"Al": {"number": 3.067, "median_distance_angstrom": 1.858}, "Mg": {"number": 0.967, "median_distance_angstrom": 2.09}}, "O": {"Al": {"number": 2.232, "median_distance_angstrom": 1.787}, "Mg": {"number": 1.127, "median_distance_angstrom": 2.032}}}, "spectrum": {"note": "Near and below the gap it includes the defect states that so fast a quench leaves.", "photon_energy_ev": [3.7, 4.2, 4.7, 5.2, 5.7, 6.2, 6.7, 7.2, 7.7], "epsilon_2": [0.003, 0.005, 0.026, 0.101, 0.224, 0.353, 0.564, 0.792, 0.974]}, "notes_on_the_results": {"remarks": ["HSE06's highest filled and lowest empty levels at Γ, which may be a defect's, lie 4.77, 4.43, 4.20, 3.71 eV apart in the cells. It puts the six levels on each side of the gap 0.98 eV further apart, on average, than r²SCAN does.", "Tauc's line is fitted to the cells' mean r²SCAN spectrum of independent electrons, raised by that much, where α is 30,000 to 200,000 cm⁻¹. α first reaches 10,000 cm⁻¹ at 5.00 eV and 100,000 cm⁻¹ at 6.75 eV.", "The cells' own indices are 1.701, 1.707, 1.704, 1.716, and those cells' mean density is 3.046 g/cm³."]}, "run_times": ["melt and quench on the learned potential PET-MAD-S 1.6 (with VASP's single points, to correct its pressure), 6 runs (96 to 101 atoms): 2,847 to 3,233 s each on 4 vCPUs (Intel Xeon).", "r²SCAN+rVV10 relaxation in VASP, 6 runs (96 to 101 atoms): 191 to 394 s each on 16 vCPUs (AMD EPYC, Intel Xeon).", "r²SCAN response to a field in VASP, 4 runs (96 to 101 atoms): 469 to 969 s each on 16 vCPUs (AMD EPYC).", "r²SCAN+rVV10 force constants in VASP, 4 runs (96 to 101 atoms): 350 to 807 s each on 16 vCPUs (AMD EPYC).", "r²SCAN+rVV10 elastic constants in VASP, 6 runs (96 to 101 atoms): 517 to 933 s each on 16 vCPUs (AMD EPYC, Intel Xeon).", "HSE06 levels in VASP, 4 runs (96 to 101 atoms): 77 to 147 s each on 16 vCPUs (AMD EPYC, Intel Xeon).", "r²SCAN optical spectrum in VASP, 4 runs (96 to 101 atoms): 328 to 590 s each on 16 vCPUs (AMD EPYC, Intel Xeon)."]}